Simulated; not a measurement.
{"material": "amorphous Sb₄₁Se₅₉", "family": "infrared chalcogenide glasses", "design": {"base": "Sb", "second": "Se", "second_percent": 59, "third": null, "third_percent": 0, "fourth": null, "fourth_percent": 0}, "nominal_atomic_percent": {"Sb": 41.0, "Se": 59.0}, "method": "One cell of this glass, which learned potentials quenched from the melt and DFT then relaxed. One cell's values scatter about the glass's. The melts were cooled under a load, which was chosen to bring six trial glasses near their measured densities. So fast a quench leaves more disorder than a real glass has, and the composition may really crystallise or unmix. VASP then calculated the cells in r²SCAN+rVV10 at one k-point, without spin. A cell counts as relaxed if no force is over 0.15 eV/Å. A learned potential proposes how the ions follow a strain or a field, and directions in which it slides are pinned. That can leave one cell's modulus a fifth too high. The moduli are Voigt's averages, an upper bound. Neighbours are counted within 0.4 Å of the sum of their covalent radii but not across four-membered rings, and their means are over the atoms. The mean bond length averages each kind of bond's median. The formation energy is from the elements' crystals and molecules, whose runs had their own cutoff and k-meshes, with no correction. The electrons' responses are plain r²SCAN's. The spectrum is of independent electrons on a finer mesh, with the empty bands raised by HSE06's shift. Tauc's line is fitted where α is 100,000 to 400,000 per cm. The index is at 1550 nm, from that spectrum alone. The index leaves out the defects' absorption, below the Tauc gap or under 0.25 eV in r²SCAN. A nearly gapless cell's index can be a fifth from the others'.", "check_against_measurements": {"summary": "Against measurements on chalcogenide films and glasses, this method's mean error, and its root-mean-square error in a change, were: density 3% low and 4% (32 cases, and 1 with no value); Young's modulus 14% low and 20% (32 cases); index 7% high and 11% (18 cases); dielectric constant κ 4% high and 24% (8 cases, and 2 with no value); Tauc gap 22% low and 29% (27 cases). Over amorphous materials of all sorts, they were 1% high and 2% for 50 bond lengths, and 1% high and 13% for 53 coordination numbers. Between like materials the Tauc gap did no better than predicting no change. There were too few cases to judge dielectric constant κ. No formation energy or thermal conductivity was compared.", "properties": {"density": {"bar": "met", "least_change_taken_as_resolved": "10%"}, "Young's modulus": {"bar": "missed, with an error in a change of 20%, against a bar of 13% and 44% for predicting no change", "least_change_taken_as_resolved": "22%"}, "refractive index": {"bar": "missed, with an error in a change of 11%, against a bar of 3.5% and 22% for predicting no change", "least_change_taken_as_resolved": "13%"}, "mean bond length": {"bar": "missed, with an error in a change of 2.7% among films, against a bar of 2% and 22% for predicting no change", "least_change_taken_as_resolved": "4%"}, "mean coordination number": {"bar": "missed, with an error in a change of 13% (15% among films), against a bar of 10% and 69% for predicting no change", "least_change_taken_as_resolved": "17%"}}, "failed": {"Tauc gap, between like materials": "an error in a change of 29%, against a bar of 9% and 24% for predicting no change"}}, "atoms_in_the_cell": {"Sb": 40, "Se": 58}, "density_g_per_cm3": 5.37, "youngs_modulus_gpa": 23.109, "mean_coordination": 2.49, "mean_bond_length_angstrom": 2.661, "formation_energy_ev_per_atom": -0.2, "static_dielectric_constant": 32.026, "refractive_index": 3.537, "tauc_gap_ev": 1.262, "bulk_modulus_gpa": 17.149, "shear_modulus_gpa": 9.06, "electronic_dielectric_constant": 11.731, "hse06_gap_between_levels_at_gamma_ev": 1.308, "failures": [], "structure_from_the_learned_potential": {"cubic_cell_side_angstrom": 14.226, "positions_angstrom": {"Sb": [[11.239, 6.237, 1.864], [0.15, 0.381, 12.003], [12.771, 11.271, 4.159], [1.236, 0.972, 4.225], [3.363, 13.825, 7.308], [7.058, 13.683, 0.277], [7.847, 4.255, 10.506], [8.856, 7.104, 12.825], [0.945, 12.113, 0.852], [6.039, 1.924, 3.761], [13.864, 13.107, 7.93], [9.253, 3.359, 3.346], [4.682, 10.415, 1.234], [10.466, 0.36, 11.192], [12.866, 7.577, 5.151], [12.214, 3.798, 11.842], [4.548, 6.786, 9.979], [1.866, 6.857, 11.26], [3.697, 6.768, 0.694], [1.734, 8.891, 3.075], [2.97, 4.611, 4.021], [9.149, 13.102, 3.777], [4.683, 0.646, 11.192], [10.96, 10.069, 11.71], [4.055, 2.418, 0.376], [8.412, 7.383, 5.581], [12.552, 1.406, 4.822], [6.949, 7.276, 2.063], [7.194, 10.851, 11.909], [1.079, 6.441, 7.522], [12.036, 1.373, 0.637], [2.322, 10.888, 10.947], [10.275, 3.798, 7.222], [8.96, 13.228, 7.982], [13.405, 10.342, 8.867], [5.702, 11.641, 4.692], [13.326, 8.186, 13.451], [6.387, 9.986, 8.057], [5.767, 4.933, 7.12], [3.169, 3.214, 8.957]], "Se": [[10.321, 2.638, 13.231], [11.914, 13.366, 6.074], [12.679, 2.918, 6.905], [8.802, 1.27, 9.194], [4.928, 9.293, 10.407], [1.646, 9.45, 8.882], [2.644, 2.317, 11.335], [1.617, 1.622, 7.645], [6.652, 5.584, 4.756], [10.953, 11.761, 2.407], [4.798, 0.432, 2.01], [0.694, 4.978, 9.903], [8.874, 9.023, 10.582], [2.212, 13.644, 13.439], [7.053, 8.787, 14.11], [6.523, 14.08, 5.427], [4.974, 8.692, 3.319], [4.105, 2.512, 5.348], [5.19, 12.357, 13.26], [12.417, 7.938, 11.013], [2.849, 5.201, 13.047], [12.935, 5.702, 14.169], [0.846, 4.685, 5.607], [0.994, 8.732, 5.627], [5.221, 4.207, 1.771], [2.364, 13.192, 9.659], [14.143, 2.47, 13.621], [7.471, 11.816, 2.2], [7.698, 6.005, 8.513], [7.879, 10.774, 5.743], [1.371, 12.59, 6.04], [10.331, 5.632, 5.236], [9.042, 5.414, 0.785], [1.548, 6.402, 2.139], [12.739, 6.799, 7.632], [5.382, 1.748, 8.904], [4.235, 7.029, 7.325], [11.408, 9.649, 5.758], [1.512, 3.035, 2.535], [12.359, 13.436, 13.294], [6.839, 12.249, 9.402], [11.805, 3.757, 2.715], [10.919, 12.449, 9.515], [13.512, 9.322, 2.311], [10.981, 9.105, 14.206], [6.131, 2.072, 12.882], [9.032, 12.337, 12.94], [9.176, 0.978, 2.074], [12.388, 1.776, 10.097], [2.783, 9.194, 14.089], [13.943, 11.409, 11.246], [10.177, 5.381, 10.735], [14.024, 13.898, 2.421], [2.854, 11.87, 2.613], [6.681, 5.751, 12.272], [8.933, 8.425, 3.262], [4.271, 10.881, 6.897], [9.152, 2.076, 5.648]]}}, "structure_relaxed_by_dft": {"cubic_cell_side_angstrom": 14.297, "positions_angstrom": {"Sb": [[11.446, 6.37, 1.783], [0.127, 0.361, 12.024], [12.808, 11.379, 4.176], [1.284, 0.951, 4.189], [3.488, 13.195, 7.318], [6.672, 14.176, 0.311], [8.036, 4.328, 10.58], [9.067, 7.294, 12.86], [0.829, 12.202, 0.824], [6.018, 1.923, 3.914], [14.158, 13.449, 8.066], [9.376, 3.557, 3.322], [4.637, 10.481, 1.074], [10.462, 0.391, 11.175], [12.934, 7.683, 5.199], [12.243, 3.844, 11.814], [4.581, 6.427, 10.097], [1.908, 6.74, 11.341], [3.762, 6.698, 0.764], [1.801, 8.949, 3.173], [3.041, 4.705, 4.144], [9.262, 13.354, 3.71], [4.794, 0.786, 11.111], [10.77, 10.704, 11.97], [3.731, 2.578, 0.524], [8.607, 7.559, 5.594], [12.665, 1.493, 4.811], [7.151, 7.346, 1.987], [7.065, 10.854, 11.842], [1.071, 6.411, 7.569], [11.996, 1.381, 0.556], [2.632, 10.764, 11.188], [10.302, 3.863, 7.212], [9.004, 13.282, 8.002], [13.577, 9.803, 9.541], [5.811, 11.757, 4.426], [13.431, 8.433, 13.441], [6.395, 9.976, 7.989], [6.122, 4.689, 7.025], [2.78, 3.08, 8.919]], "Se": [[10.316, 2.684, 13.19], [12.134, 13.694, 6.313], [12.725, 3.083, 6.856], [8.674, 1.219, 9.2], [5.002, 8.965, 10.488], [1.797, 9.109, 9.3], [2.563, 2.228, 11.361], [1.367, 1.29, 7.533], [6.652, 6.0, 4.768], [11.006, 11.933, 2.382], [4.677, 0.47, 2.08], [0.618, 4.913, 9.953], [9.033, 9.247, 10.683], [2.149, 13.738, 13.535], [7.345, 8.97, 14.19], [6.51, 14.141, 5.47], [5.106, 8.876, 3.132], [4.023, 2.541, 5.473], [5.228, 12.584, 13.142], [12.601, 7.891, 11.017], [2.987, 5.073, 13.21], [12.991, 5.887, 14.035], [0.848, 4.674, 5.647], [1.032, 8.72, 5.705], [5.14, 4.256, 1.852], [2.608, 13.038, 9.766], [14.154, 2.406, 13.687], [7.456, 12.03, 2.3], [7.683, 6.069, 8.598], [7.781, 10.775, 5.779], [1.268, 12.361, 6.158], [10.416, 5.656, 5.219], [9.192, 5.591, 0.758], [1.566, 6.451, 2.215], [12.792, 6.967, 7.707], [5.341, 2.207, 8.972], [4.147, 6.375, 7.452], [11.436, 9.744, 5.756], [1.581, 3.095, 2.59], [12.336, 13.495, 13.266], [6.796, 12.248, 9.327], [11.945, 3.823, 2.609], [10.982, 12.506, 9.551], [13.634, 9.474, 2.42], [11.068, 9.232, 14.275], [5.968, 2.157, 13.099], [8.949, 12.311, 12.948], [9.077, 1.129, 2.059], [12.398, 1.756, 10.083], [2.731, 9.127, 14.149], [0.005, 11.185, 11.662], [10.371, 5.437, 10.647], [14.023, 14.001, 2.437], [2.826, 11.907, 2.496], [6.902, 5.852, 12.336], [9.089, 8.537, 3.24], [4.136, 10.611, 6.918], [9.182, 2.191, 5.57]]}}, "run_times": ["melt and quench on a learned NEP in LAMMPS, and an anneal on PET-MAD-S 1.6, 6 runs (98 to 102 atoms): 839 to 1,061 s each on 4 vCPUs (AMD EPYC).", "r²SCAN+rVV10 relaxation in VASP, 5 runs (98 to 102 atoms): 662 to 2,339 s each on 16 vCPUs (AMD EPYC).", "r²SCAN response to a field in VASP, 3 runs (98 to 102 atoms): 896 to 1,610 s each on 16 vCPUs (AMD EPYC, Intel Xeon).", "r²SCAN+rVV10 force constants in VASP, 3 runs (98 to 102 atoms): 415 to 604 s each on 16 vCPUs (AMD EPYC).", "r²SCAN+rVV10 elastic constants in VASP, 4 runs (98 to 102 atoms): 655 to 1,092 s each on 16 vCPUs (AMD EPYC, Intel Xeon).", "HSE06 levels in VASP, 3 runs (98 to 102 atoms): 147 to 196 s each on 16 vCPUs (AMD EPYC, Intel Xeon).", "r²SCAN optical spectrum in VASP, 3 runs (98 to 102 atoms): 347 to 614 s each on 16 vCPUs (AMD EPYC, Intel Xeon).", "r²SCAN+rVV10 elastic constants in VASP, with no result: 1,544 s on 16 vCPUs (AMD EPYC)."]}